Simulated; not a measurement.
{"formula": "Na2NiNpO6", "space_group": "I4/mmm", "property": "refractive index and optical absorption", "method": {"name": "r²SCAN+U by independent particles, moved to HSE06's gap, without excitons, local fields, phonons or spin–orbit coupling", "program": "dft", "known_error": "We have no test on magnets, and in our tests on 54 other crystals with direct gaps over 1.2 eV, it missed the refractive index measured below the gap by 3% on average."}, "notes": ["Spin–orbit coupling, which is left out, narrows the band gap by an estimated 0.12 eV, and may move the onsets by as much.", "HSE06 can hold up moments and open a false gap in a compound that is really a metal, as many with one d electron or a mixed valence are.", "The onsets share the error of HSE06's gap. In our tests on 44 magnetic insulators of 3d metals, HSE06 missed the measured gap, mostly an edge of absorption, by 0.7 eV on average, and was usually too wide.", "The remaining notes are on the crystal's structure and ground state.", "In our tests on oxides, the gap in r²SCAN with a U missed measured ones by 0.5 eV on average, and was about as often too wide as too narrow.", "With spin–orbit coupling a gap in r²SCAN+U is usually too narrow, so it needn't be nearer the real one than the gap without.", "r²SCAN+U can choose the wrong magnetic order, or give one to a crystal that really has none.", "With a U, an order of the d orbitals can distort a crystal far more than it really does."], "caution": "Some of these results are doubtful; see the notes after them.", "values": {"refractive_index_at_long_wavelengths": 2.62, "electronic_permittivity": 6.87, "refractive_index_at_589_nm": 3.31, "refractive_index_at_589_nm_by_polarisation": {"across c": 3.67, "along c": 2.51}, "birefringence_at_long_wavelengths": 0.485, "birefringence_at_589_nm": 1.161, "abbe_number": null, "onset_of_direct_absorption_at_1_per_μm_eV": 1.93, "onset_above_band_gap_eV": 0.05, "onset_of_direct_absorption_at_10_per_μm_eV": 2.04, "direct_absorption_at_589_nm_per_μm": 17, "efficiency_of_an_ideal_solar_cell_0.5_μm_thick_by_direct_absorption_percent": 23.4}, "structure": {"cell": {"a": 5.507, "c": 8.026}, "sites": [["Na", "4d", 0, 0.5, 0.25], ["Ni", "2a", 0, 0, 0], ["Np", "2b", 0, 0, 0.5], ["O", "4e", 0, 0, 0.26], ["O", "8h", 0.2399, 0.2399, 0]], "relaxed_in": "r²SCAN+U (U = 2.4 eV on Ni)", "starting_structure": "a calculated one from the Alexandria database"}, "ground_state": {"method": "r²SCAN+U", "program": "dft", "energy_above_hull_meV_per_atom": 124, "magnetic_order": "ferromagnetic", "kind_of_order_is_decided_in_this_method": false}, "notes_on_the_results": {"notes": ["Every transition is moved up by 1.20 eV, which makes the least direct gap 1.93 eV, as in HSE06. The band gap in HSE06 is 1.89 eV, and without phonons nothing is absorbed between the two.", "The transition across r²SCAN+U's least direct gap, at Γ, is forbidden or nearly so: its Kane energy 2|p|²/m is under 0.01 eV. The first transition at that point whose mean Kane energy is 1 eV or more lies 1.51 eV higher.", "Some polarisation reaches 1 per μm at 1.93 eV, and at 2.07 eV all of them do, a spread of 0.14 eV. By axis, it is first reached at 1.93 eV across c and 2.07 eV along c.", "Up to 9 eV, the mean ε₂, smoothed by 0.1 eV, has peaks of 10 at 3.6 eV and 6.7 at 6.3 eV.", "Light of 589 nm lies above the direct gap, so the index there is the real part of a complex one, which we haven't tested and which can change fast with the wavelength. The mean index doesn't rise from 656 nm to 486, where it is 3.23 and 2.90, so it has no Abbe number.", "Sunlight (AM1.5G) offers 17.3 mA/cm² above the band gap of 1.89 eV, of which a film 500 nm thick on a mirror, with no reflection at its front, absorbs 16.0. With only the radiative loss of a perfect absorber with that gap, a film's efficiency would be 23.4%. That is as uncertain as the absorption near the edge.", "The shift exceeds the gap that it corrects, so the strength of the absorption near the edge is uncertain. Where that absorption is strong, the index is uncertain too, even at long wavelengths. In a magnet one shift for all transitions is crude, and those within an ion's own shell, which colour many such crystals, are missing. If p, d or f levels of Np form a band edge, spin–orbit coupling mixes them, which can brighten a weak or forbidden transition, though not one that parity forbids, and can shrink the spread between polarisations. r²SCAN+U misplaces the f levels of Np, so the transitions from or to them are unreliable.", "The remaining notes are on the crystal's structure and ground state.", "The crystal's relaxation began in space group Fm-3m with 10 atoms in the primitive cell, and didn't keep that symmetry.", "The magnetic order is undecided, since the lowest states are too close to rank with confidence."]}, "run_times": {"this_property": ["HSE06 single point with band energies, 2 runs (10 atoms, 75 k-points, spin-polarised): 32 s (bands at 1 k-point) and 64 s (bands at 4 k-points) on 16 vCPUs.", "r²SCAN+U single point with independent-particle optics, 2 runs (10 atoms, 7×7×7 k-mesh, spin-polarised): 47 s (1 k-point for the optics, 31 empty bands) and 5.5 min (45 empty bands, k·p interpolation between the k-points) on 4 vCPUs (Intel Xeon).", "Together these used 51 vCPU-minutes."]}}